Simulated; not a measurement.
{"formula": "Al2SiO5", "space_group": "Pnma", "property": "quasiparticle band gap", "method": {"name": "G₀W₀ from r²SCAN, without phonons or spin–orbit coupling", "program": "dft", "known_error": "In our tests on 11 crystals to which it gave over 7 eV, G₀W₀ from r²SCAN missed the measured band gap by 0.45 eV on average and by up to 0.9, and was too wide in all five oxides and too narrow in three of four fluorides."}, "notes": ["Those differ slightly, which adds to the error of any difference between the runs, and can by itself fail a check.", "Excitons absorb light below this gap: by some tens of meV in a covalent semiconductor, by up to several tenths of an eV in an oxide, and by 1 to 4 eV where molecular ions or separate groups, such as NO₂⁻ or VO₄³⁻, hold them.", "The DFT code gives the quasiparticle levels, and our own scripts extrapolate them in plane waves and k-points and interpolate them onto a denser mesh of k-points.", "Coordinates of k are in the reciprocal axes of the conventional cell."], "values": {"band_gap_eV": 8.69, "gap_type": "indirect", "valence_top_at": "near k = (0, 0.2, 0.33)", "conduction_bottom_at": "Γ", "least_direct_gap_eV": 8.91, "least_direct_gap_at": "Γ", "numerical_error_eV": 0.09, "quasiparticle_weight_at_valence_top": 0.81, "quasiparticle_weight_at_conduction_bottom": 0.87, "gap_between_the_same_states_in_r²SCAN_eV": 5.96, "gap_between_the_same_states_with_bare_exchange_eV": 15.9}, "measured": ["Measured: band gap 9.1 eV (single crystal, XPS valence edge plus core-level electron energy loss onset)."], "structure": {"cell": {"a": 7.68, "b": 5.767, "c": 7.499}, "sites": [["Al", "4a", 0, 0, 0], ["Al", "4c", 0.1549, 0.25, 0.3575], ["Si", "4c", 0.3403, 0.25, 0.8464], ["O", "4c", 0.0017, 0.25, 0.5231], ["O", "4c", 0.0665, 0.25, 0.1431], ["O", "4c", 0.4091, 0.25, 0.6399], ["O", "8d", 0.2227, 0.0143, 0.8742]], "relaxed_in": "r²SCAN", "starting_structure": "a measured one from the Crystallography Open Database"}, "ground_state": {"method": "r²SCAN", "program": "dft", "energy_above_hull_meV_per_atom": 0, "band_gap_eV": 5.96, "magnetic_order": "none"}, "notes_on_the_results": {"notes": ["On 27 k-points, with the screening and the empty bands cut off at 100 eV, G₀W₀'s gap is an unconverged 8.16 eV. Extrapolating the mesh, from 12 and 27 points, changes that by −0.03 eV. Extrapolating the basis, by runs with harder PAW files and cutoffs of up to 260 eV on a coarser mesh, and by a remainder that is fitted to higher cutoffs in small cells, changes it by +0.56 eV. An edge lies between the mesh's points, where the correction is interpolated. The numerical error is about ±0.09 eV, mostly from the basis.", "Leaving out phonons usually makes so wide a gap wider than the real one, but G₀W₀ itself can fall short here, and the two errors then partly cancel: against measured gaps with the phonons' narrowing removed, G₀W₀ from r²SCAN was 0.3 eV too narrow in MgO and 0.9 in LiF."]}, "run_times": {"this_property": ["G₀W₀@r²SCAN quasiparticle energies with their ground state, 2 runs (32 atoms, 834 bands, 100 eV screening cutoff): 16 s (2 k-points) and 61 s (12 k-points) on 4 vCPUs (AMD EPYC).", "G₀W₀@r²SCAN quasiparticle energies with their ground state (32 atoms, 3×3×3 k-mesh, 834 bands, 100 eV screening cutoff): 27 s on 16 vCPUs (AMD EPYC).", "G₀W₀@r²SCAN quasiparticle energies with their ground state, 2 runs (32 atoms, 2 k-points): 3.1 min (923 bands, 105 eV screening cutoff) and 31 min (1,710 bands, 165 eV screening cutoff) on 4 vCPUs (AMD EPYC).", "G₀W₀@r²SCAN quasiparticle energies with their ground state (32 atoms, 2 k-points, 3,274 bands, 260 eV screening cutoff): 12 min on 16 vCPUs (AMD EPYC).", "r²SCAN single point with band energies (32 atoms, 36 k-points, bands at 10 k-points): 14 s on 4 vCPUs (AMD EPYC).", "Together these used 5.7 vCPU-hours."]}}